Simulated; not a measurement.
{"formula": "Sc2GeSe4", "space_group": "Fd-3m", "property": "point defect", "of": {"defect": "interstitial Se"}, "method": {"name": "HSE06 supercell at one k-point, with the atoms held where r²SCAN+rVV10 left them after a search in PBEsol, and corrected for its size", "program": "VASP 6.6.1, with our DFT code for the band gap and the permittivities, our DFT code for the step to the valence-band top, and pydefect 0.10.1 for the correction", "known_error": "This sort of defect wasn't checked systematically, but donors' levels deeper than 0.1 eV were 0.3 eV from measured ones on average, and anion vacancies' 0.5 eV. Any check of this hybrid's levels against measurement, here or in the notes, used r²SCAN's step from the supercell's highest filled level to the valence-band top. None was repeated with the hybrid's own step, which is used here. That step is calculated in our DFT code, and is taken to be the same in VASP."}, "notes": ["Charges from 0 to −2 were calculated, in a supercell of 56 atoms whose images lie 11.3 Å apart. There, at one mean-value k-point, away from Γ, VASP relaxed nine defect structures with PBEsol, and then, with r²SCAN+rVV10, the best at each charge that the defect held. A relaxation stops, often at its first step in the second functional, once it is predicted to gain under 4 meV more in the first or 8 meV in the second, and that gain is counted. One that runs out of steps may have up to 50 meV left. The size correction (after Kumagai and Oba) uses a static permittivity of 21.", "Only its likeliest places were calculated, so a lower one may have been missed. Only the nearest neighbours are listed, so longer bonds may be left out."], "caution": "The crystal's structure or ground state is in some doubt; see the notes after the results.", "values": {"host_band_gap_eV": 1.25, "stable_charges": [0, -2], "further_charges_may_be_stable": true, "transition_levels": [{"charges": "0/-2", "above_valence_band_eV": 0.59, "below_conduction_band_eV": 0.66}]}, "structure": {"origin_choice": 2, "cell": {"a": 11.253}, "sites": [["Sc", "16c", 0, 0, 0], ["Ge", "8b", 0.375, 0.375, 0.375], ["Se", "32e", 0.2402, 0.2402, 0.2402]], "relaxed_in": "r²SCAN+rVV10", "starting_structure": "a calculated one from the Open Quantum Materials Database"}, "ground_state": {"method": "r²SCAN+rVV10", "program": "our DFT code", "energy_above_hull_meV_per_atom": 88, "magnetic_order": "none"}, "notes_on_the_results": {"notes": ["VASP then ran HSE06 on three of the defect's structures and on the perfect cell, with the atoms held. Those are the states that were stable in r²SCAN or might become so, and the hybrid hasn't tested any other charge. The valence-band top is the perfect cell's highest level, moved by HSE06's own step from its k-point to the true top, and the gap of 1.2 eV is HSE06's by our DFT code. The step from the perfect cell's highest filled level to the valence-band top is 0.24 eV, by two HSE06 runs in our DFT code on r²SCAN+rVV10's structures: the perfect supercell at its one k-point, and the crystal's own cell on a k-mesh. Having only one k-point shifts that level, usually downwards through the exact exchange, and counting the step from it cancels that error.", "As the Fermi level rises through the gap, the defect's charge goes from 0 to −2. (0/−2) lies 0.59 eV above the valence-band top and 0.66 eV below the conduction-band bottom. It takes more than one electron at once (negative U), and there the charge −1 lies 0.53 eV higher by a hydrogen-like estimate. No positive state was found to be stable in the gap.", "Counting from the valence-band top, the study from r²SCAN+rVV10's energies, in the same gap, has (0/−2) at 0.52 eV.", "At a charge of −2, it has 2 Ge at 2.45 to 2.53 Å, 2 Sc at 2.67 Å and 1 Se at 2.82 Å, and one Se atom has moved 0.7 Å away from it. At a charge of 0, it has 2 Se at 2.40 to 2.71 Å, 1 Ge at 2.50 Å and 1 Sc at 2.76 Å, and one Ge atom has moved 1.3 Å away from it.", "No run was made at a positive charge, since the search stops where PBEsol shows no level of the defect's own for more holes, so such a state isn't ruled out.", "The remaining notes are on the crystal's structure and ground state.", "Another structure of this formula, one built by analogy in space group Pnma, lies 16 meV per atom below the crystal.", "At its size, the gap in r²SCAN+rVV10 is typically 20 to 40% too narrow, by our tests, and can be under half the real one."]}, "run_times": {"this_property": ["Our DFT code, r²SCAN single point, 2 runs (14 atoms): 8 s (3×3×3 k-mesh) and 10 s (5×5×5 k-mesh) on 4 vCPUs (AMD EPYC).", "Our DFT code, r²SCAN single point with band energies, 3 runs (14 atoms, 4×4×4 k-mesh): from 12 s (bands at 15 k-points) to 16 s (bands at 33 k-points) on 4 vCPUs (AMD EPYC), summing to 42 s.", "Our DFT code, HSE06 single point with band energies (14 atoms, 4×4×4 k-mesh, bands at 2 k-points): 1.9 min on 16 vCPUs (AMD EPYC).", "Our DFT code, r²SCAN single point with band energies (14 atoms, 4×4×4 k-mesh, bands at 4 k-points): 9 s on 4 vCPUs (AMD EPYC).", "Our DFT code, r²SCAN DFPT Γ-point phonons, permittivity and Born charges with their ground state (14 atoms, 4×4×4 k-mesh, 6×6×6 k-mesh for the density and further k-points of its own for the field's response): 73 s on 16 vCPUs (AMD EPYC).", "pydefect, finite-size charge corrections, 8 runs: 2 to 3 s each on 4 vCPUs, summing to 19 s.", "Our DFT code, HSE06 single point of the perfect supercell for the step to the valence-band top (56 atoms, 1 k-point): 53 s on 16 vCPUs (Intel Xeon).", "Our DFT code, HSE06 single point with band edges for the step to the valence-band top (14 atoms, 80 k-points): 3.1 min on 16 vCPUs (Intel Xeon).", "Its runs, timed or not, include those on the perfect crystal, and the semilocal search for the defect's structures."]}}